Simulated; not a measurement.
{"formula": "TaSe2", "space_group": "C2/m", "property": "effective masses", "method": {"name": "r²SCAN+rVV10 without spin–orbit coupling or phonons, as the bare bands' conductivity masses, averaged over each edge's carriers at 300 K", "program": "The DFT code and BoltzTraP2 26.3.1"}, "notes": ["The layers lie in the ab plane.", "A carrier's mass is the harmonic mean over directions.", "The distance to the next band is the least at one k-point, among the states within 0.1 eV of the edge.", "Spin–orbit coupling on its heavy atoms can change the masses markedly.", "Coordinates of k are in the reciprocal axes of the conventional cell."], "caution": "Some of these results are doubtful; see the notes after them.", "values": {"electron_mass_mₑ": 0.42, "electron_masses_by_direction_mₑ": {"at 6° from the normal to the bc plane": 0.25, "along b": 0.52, "at 6° from c": 0.84}, "electron_mass_within_layers_mₑ": 0.35, "electron_density_of_states_mass_mₑ": 0.73, "effective_density_of_conduction_states_at_300_K_per_cm3": 1.6e+19, "conduction_bottom_at": "near k = (1, 0.43, −0.5)", "distance_to_the_next_conduction_band_eV": 1.61, "hole_mass_mₑ": 0.84, "hole_masses_by_direction_mₑ": {"along b": 0.52, "at 8° from the normal to the bc plane": 0.69, "at 8° from c": 5.2}, "hole_mass_within_layers_mₑ": 0.65, "hole_density_of_states_mass_mₑ": 1.8, "effective_density_of_valence_states_at_300_K_per_cm3": 6e+19, "valence_top_at": "near k = (0.96, 0.29, −0.46)", "distance_to_the_next_valence_band_eV": 1.15}, "structure": {"cell": {"a": 12.292, "b": 3.403, "c": 6.768, "beta": 110.12}, "sites": [["Ta", "4i", 0.1224, 0, 0.0529], ["Se", "4i", 0.216, 0, 0.7544], ["Se", "4i", 0.4759, 0, 0.7588]], "relaxed_in": "r²SCAN+rVV10", "starting_structure": "a calculated one from the Alexandria database"}, "ground_state": {"method": "r²SCAN+rVV10", "program": "dft", "energy_above_hull_meV_per_atom": 56, "magnetic_order": "none"}, "notes_on_the_results": {"notes": ["The gap of these bands, 0.27 eV, is well under HSE06's with spin–orbit coupling, 0.59, so a light band's mass is probably too light.", "The remaining notes are on the crystal's structure and ground state.", "The crystal lies 56 meV per atom above another structure of this formula, a measured one (COD 2310532) in space group P6_3/mmc.", "In r²SCAN+rVV10, a gap as narrow as this crystal's is often half the real one, or less."], "on_the_method": {"known_error": "These bands' gap is far from HSE06's, which our tests don't cover, and a light band's mass can then be off by a factor of two or more."}}, "run_times": {"this_property": ["r²SCAN+rVV10 single point with band energies, 2 runs (6 atoms, 200 k-points): 13 s (bands at 2 k-points) and 19 s (bands at 121 k-points) on 4 vCPUs (Intel Xeon).", "r²SCAN+rVV10 single point with band energies, 4 runs (6 atoms, 200 k-points): from 6 s (bands at 320 k-points) to 10 s (bands at 282 k-points) on 16 vCPUs (Intel Xeon), summing to 32 s.", "BoltzTraP2, band interpolation and Boltzmann transport (6 atoms, 2 bands, 611 irreducible k-points): 10 s on 4 vCPUs (AMD EPYC).", "Together these used 11 vCPU-minutes."]}}